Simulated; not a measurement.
{"formula": "MgCoIn2", "space_group": "Imm2", "property": "altermagnetism and spin splitting", "method": {"name": "r²SCAN", "program": "dft", "known_error": "Its classing of a given order agreed with a second analysis for all 137 antiferromagnets in our tests, so it is as sure as the calculated order and structure."}, "notes": ["The remaining notes are on the crystal's structure and ground state.", "r²SCAN puts the magnetic metals Cr, Fe and Co too low in energy beside many of their compounds, so one that has been made can seem unstable, most of all where that element is among its competing phases.", "r²SCAN can give a metal moments that are too large, or that the real one lacks, and can choose the wrong order."], "structure": {"cell": {"a": 2.898, "b": 4.323, "c": 13.061}, "sites": [["Mg", "2a", 0, 0, 0], ["Co", "2b", 0, 0.5, 0.3194], ["In", "2a", 0, 0, 0.6382], ["In", "2b", 0, 0.5, 0.8243]], "relaxed_in": "r²SCAN", "starting_structure": "a calculated one from the Alexandria database"}, "values": {"is_altermagnet": false, "largest_spin_moment_within_a_sphere_μB": 1.17}, "ground_state": {"method": "r²SCAN", "program": "dft", "energy_above_hull_meV_per_atom": 130, "magnetic_order": "antiferromagnetic"}, "notes_on_the_results": {"notes": ["In the calculated order, spins are parallel out to 2.90 Å, and opposed in all of the Co–Co pairs at 4.32 Å and in all at 5.20 Å. The real crystal's pattern can be another.", "It isn't an altermagnet, since a translation takes one spin's atoms to the other's, which makes the two spins' bands the same at every k-point. None of the orders that were searched is one."]}}